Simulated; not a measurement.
{"what": "Modifying a surface, as before an etch: added HCl, on AlN(0001), with OH on three in four of the top Al atoms and H₂O on the rest", "coverage": "4 HCl molecules in the cell, which is 4.0 per nm², or 1/3 for each (1×1) cell of the unreconstructed face", "series": "The coverage changes, through 1, 2, 4, 6 and 8 in the cell.", "method": "Plane-wave PAW DFT in our DFT code, with a smooth cutoff centred on 570 eV, a Γ-centred 2×2 mesh, a dipole correction, and Gaussian smearing of 0.02 eV, extrapolated to zero. Slabs and gases were relaxed in r²SCAN+rVV10. RPBE, rev-vdW-DF2 and HSE06 are single points on the r²SCAN+rVV10 structures and lattice, and of those only rev-vdW-DF2 has dispersion. The cell keeps the untreated lattice, so a modified layer can be strained. Energies have no zero-point, thermal or spin–orbit terms, and none is a barrier. Each slab's energy had a search for lower electronic states, spin-polarised ones included (a lighter one in HSE06). Each gas is the lowest of a few shapes, in each functional's own lowest spin, which needn't be the measured ground state.", "starting_surface": "Al₄₈H₂₄N₄₈O₁₂, over 100.1 Å². The slab was cut from the bulk crystal, with 4 bilayers, and H on three in four of the back's N atoms, which fills its bands. The lowest 2 bilayers and those H are held. The top's arrangement is the lowest in DFT of several that annealing with the learned potential PET-MAD-S proposed. The slab is undoped, so the field of the crystal's spontaneous polarisation isn't screened by carriers. Its lowest empty level lies at its back, which narrows its gap and can take an adsorbate's electron.", "search": "Basin hopping with short anneals, on the learned potentials PET-MAD-XS and PET-MAD-S (1.6), which have no spin, tried 5,717 structures, with the added atoms on the surface, in its bonds and beneath it. From the lowest, 400 more were tried on another learned potential. The lowest structures at a neighbouring coverage (after a further search) and with other added elements were also tried here, first on a learned potential. The structure shown was missed by this coverage's own search, and found by a further search from a neighbouring coverage's lowest. The surface's own atoms could move, but none was added or lost. A structure didn't count if a molecule had come off (but for a hydride that hydrogen bonds hold), if two like added atoms had bonded, if one lay among the held atoms, or if it stood over 6 Å above the starting top. DFT calculated 28 of them and relaxed 25, with PET-MAD-S choosing the optimiser's steps. The lowest in this cell needn't be the real surface's form, nor one that it can reach.", "known_errors": "This surface's values haven't been checked against measurements. On elemental metals, r²SCAN+rVV10 overbound 14 measured adatoms by a mean 12% of their bonds (0.41 eV), and RPBE erred by 5%. Against nine measured enthalpies of reactions among main-group gases, the bare electronic energies were off by a mean 2% (0.16 eV) in r²SCAN+rVV10, 8% in RPBE, 5% in rev-vdW-DF2 and 2% in HSE06. Against four of tungsten's fluorides, which also lack spin–orbit coupling, r²SCAN+rVV10 overbound by a mean 7% (0.9 eV). Removal energies haven't been checked against measurements, and aren't etch rates. They can jump by several eV between coverages, with how well the hole heals. Of about 1,600 whose remaining atoms another calculation also reached, a fifth were over 10% lower with the rest in its lowest known form. RPBE's removal energies can be far below the others'. In one test each on Si, TiN and HfO₂, relaxing the slabs in RPBE at its own volume raised them by 1, 5 and 19% (up to 0.65 eV), which closed under a fifth of that difference. A second search, twice as hard and from another seed, ended over 0.05 eV a cell above or below the first in 3 of 78 plain overlayers, and in 33 of 76 rebuilt layers. Those 33 differed by a median 3% of the mean reaction energy (0.04 eV), and four by over 10%. On the same structures and one k-point, VASP differed from our DFT code by a mean 0.7% in both 173 reaction energies (0.01 eV) and 100 removal energies (0.03 eV). Lower structures can still have been missed. A rebuilt layer's shift of levels depends on the structure that its search ended in, which all the methods share. In 76 such layers a second search moved it by a mean 22% (0.24 eV) in r²SCAN+rVV10, and by up to 2 eV, with a change of sign. It moved 78 plain overlayers' shifts by a mean 4%, and seven of those by 0.05 to 0.5 eV.", "lowest_structure_in_r²SCAN+rVV10": "Back bonds broken in the cell: 9. Added atoms that lie beneath a neighbour, other than H on N, O or a halogen: 0. Atoms other than H, N, O, S and halogens that lie over 1.2 Å from the starting places that they best match: 3 Al (up to 4.6 Å; 3 lifted by over 1.5 Å, and at most 2.7). Still whole: 0 of the 4 HCl. New bonds to the starting surface's terminal groups aren't counted, though those can take part. The starting surface had 1 H₂O more.", "reaction_energies_eV (negative is downhill)": [{"reaction": "HCl(g) → HCl(surface, split or whole)", "methods_on_its_sign": "they agree"}], "taking_off_an_atom": {"about": "The energy to take one atom of the surface into the gas, alone or with ligands from within 5 Å. PET-MAD-S ranked up to 12 unlike atoms that have enough within that reach, mostly with only their own and the nearest others, and DFT relaxed what the easiest of those left behind. That had no further search, so each value is an upper bound on its reaction's energy in this cell. A lone atom was taken from a modified site. Bonds and moves are net changes, since a like atom can drop into the hole. Only these products were tried.", "from_this_surface": [{"leaves_as": "AlCl₃(g)", "its_unpaired_electrons_in_r²SCAN+rVV10": 0, "energy_eV": {"RPBE": 2.21, "rev-vdW-DF2": 3.6, "HSE06": 3.12}, "methods_on_the_sign": "they agree", "bonds_cut": {"Al–O": 3, "Al–Cl": 2}, "net_bonds_gained_by_the_rest": {"Al–O": 2, "O–H": 1, "N–H": -1}, "its_ligands": "It had 1 of its 3 ligands, and took 2 from other atoms.", "atoms_tried": 3, "largest_move_of_the_rest_Å": 5.17}, {"leaves_as": "NH₃(g)", "its_unpaired_electrons_in_r²SCAN+rVV10": 0, "energy_eV": {"RPBE": 1.51, "rev-vdW-DF2": 2.37, "HSE06": 2.18}, "methods_on_the_sign": "they agree", "bonds_cut": {"N–H": 1, "Al–N": 3, "O–H": 1}, "net_bonds_gained_by_the_rest": {"Al–O": 2}, "its_ligands": "It had 1 of its 3 ligands, and took 2 from other atoms.", "atoms_tried": 9, "largest_move_of_the_rest_Å": 3.1, "with_the_rest_in_its_lowest_known_form": {"about": "Another calculation reached a lower structure of the remaining atoms, by taking NH₃ off the surface with added HCl (4 in the cell), in another structure of that surface. Getting there from this one may take several hops, which weren't calculated.", "energy_eV": {"r²SCAN+rVV10": 2.14, "RPBE": 2.23, "rev-vdW-DF2": 2.07, "HSE06": 2.17}}}]}, "the_modified_layer": {"about": "All in r²SCAN+rVV10, as means over each group. For the surface's own atoms, two numbers are the values before and after the modification. Bonds are judged by distance. A back bond joins two of the starting surface's atoms, other than H and terminal groups, and counts as broken once it's 25% longer or another atom has gone into it. ICOHP (more negative for a stronger covalent bond, and not a bond energy) and the bond order ICOBI come from our DFT code's own, still provisional projection, and compare only between bonds of the same elements. Bader's charges are left out where their basins are in doubt. Löwdin's depend on the projection, and show only trends. The starting surface already has atoms like the added ones, so which count as added, here and in the structure, goes only by matching their places, and differs from the net change. That also counts any contact that has only slipped across our limit for a bond, with hardly a move.", "added_atoms": [{"atoms": "4 Cl, bonded to 1 Al", "height_over_those_Å": 1.48, "Bader_charge_e": -0.83, "Löwdin_charge_e": -0.34, "Cl–Al": {"length_Å": 2.17, "range_Å": [2.11, 2.24], "ICOHP_eV": -6.73, "ICOBI": 0.78}}, {"atoms": "3 H, bonded to 1 N", "height_over_those_Å": 0.34, "Bader_charge_e": 0.41, "Löwdin_charge_e": 0.31, "H–N": {"length_Å": 1.029, "ICOHP_eV": -9.1, "ICOBI": 0.81}}, {"atoms": "1 H, bonded to 1 O", "height_over_those_Å": 0.65, "Bader_charge_e": 0.59, "Löwdin_charge_e": 0.43, "H–O": {"length_Å": 0.961, "ICOHP_eV": -9.13, "ICOBI": 0.82}}], "net_change_in_the_count_of_H_atoms, by_their_bonds_to_atoms_other_than_H": {"H on N": 7, "H on O": -3}, "lowest_and_highest_added_atom_over_the_starting_top_Å": [-2.71, 4.14], "mean_distance_to_the_nearest_like_added_atom_Å": {"H": 4.01, "Cl": 4.35}, "the_surface's_atoms": [{"atoms": "1 Al, bonded to 1 Cl of the added atoms", "rise_Å": 0.02, "Bader_charge_e": [2.52, 2.49], "change_of_Löwdin_charge_e": -0.13, "back_bonds_an_atom": {"before": 3.0, "kept": 3.0}, "kept_back_bonds": {"to": "N", "length_Å": [1.895, 1.871], "ICOHP_eV": [-5.58, -5.7], "ICOBI": [0.6, 0.628]}}, {"atoms": "3 lifted Al, bonded to 1 Cl of the added atoms", "rise_Å": 2.61, "Bader_charge_e": [2.52, 2.56], "change_of_Löwdin_charge_e": 0.08, "back_bonds_an_atom": {"before": 3.0, "kept": 0.0, "broken": 3.0}}, {"atoms": "1 N, bonded to 1 H of the added atoms", "rise_Å": -0.04, "Bader_charge_e": [-2.49, -2.08], "change_of_Löwdin_charge_e": 0.09, "back_bonds_an_atom": {"before": 4.0, "kept": 3.0, "broken": 1.0}, "kept_back_bonds": {"to": "Al", "length_Å": [1.885, 1.883], "ICOHP_eV": [-5.71, -5.58], "ICOBI": [0.613, 0.574]}}, {"atoms": "1 N, bonded to 2 H of the added atoms", "rise_Å": 0.02, "Bader_charge_e": [-2.49, -1.73], "change_of_Löwdin_charge_e": 0.21, "back_bonds_an_atom": {"before": 4.0, "kept": 2.0, "broken": 2.0}, "kept_back_bonds": {"to": "Al", "length_Å": [1.884, 1.917], "ICOHP_eV": [-5.78, -5.35], "ICOBI": [0.623, 0.559]}}, {"atoms": "1 lifted O, bonded to 1 H of the added atoms", "rise_Å": 4.04, "Bader_charge_e": [-1.43, -1.21], "change_of_Löwdin_charge_e": 0.1}], "broken_back_bonds_in_the_cell": 9, "held_by_hydrogen_bonds_alone": {"H₂O": 1}}, "levels_eV": {"about": "The edges are the highest filled and lowest empty levels on the mesh, from the vacuum over the top face. The whole slab's are often states of its untreated back, so the upper half's take only levels with a third or more of their weight above about the starting slab's middle, and can jump by 1 eV or more as a level crosses that share. They are a thin slab's, which may be surface states, and aren't the bulk's ionisation energy or electron affinity.", "edges": {"r²SCAN+rVV10": {"before": {"whole_slab": [-6.9, -3.38], "upper_half": [-6.9, -1.67]}, "after": {"whole_slab": [-6.99, -4.38], "upper_half": [-6.99, -2.49]}}, "HSE06": {"before": {"whole_slab": [-7.54, -3.5], "upper_half": [-7.54, -1.61]}, "after": {"whole_slab": [-7.65, -4.51], "upper_half": [-7.65, "none near the gap"]}}}, "rise_of_the_vacuum_level_over_the_held_atoms'_potential": {"RPBE": 1.01, "rev-vdW-DF2": 0.95, "HSE06": 1.01}}, "other_structures": {"others_that_r²SCAN+rVV10_relaxed_to_within_0.01_to_0.2_eV_a_cell": 2, "some_with_other_sites_or_bonds (which needn't be the next lowest)": [{"r²SCAN+rVV10_energy_above_this_one_eV_a_cell": 1.2, "added_atoms": "3 Cl bonded to 1 Al; 3 H bonded to 1 O; 1 Cl held by hydrogen bonds alone; 1 H bonded to 1 N. Broken bonds of the surface's own: 3."}, {"r²SCAN+rVV10_energy_above_this_one_eV_a_cell": 1.43, "added_atoms": "3 Cl bonded to 1 Al; 3 H bonded to 1 N; 1 Cl held by hydrogen bonds alone; 1 H bonded to 1 O. Broken bonds of the surface's own: 3."}, {"r²SCAN+rVV10_energy_above_this_one_eV_a_cell": 1.62, "added_atoms": "3 H bonded to 1 N; 2 Cl bonded to 1 Al; 2 Cl held by hydrogen bonds alone; 1 H bonded to 1 O. Broken bonds of the surface's own: 3."}]}, "structure": {"about": "Relaxed in r²SCAN+rVV10, in Cartesian Å, and without its 57 deepest atoms.", "cell": [[10.752, 0.0, 0.0], [-5.376, 9.311, 0.0], [0.0, 0.0, 31.0]], "added": ["H -1.78 8.18 17.50", "Cl 2.35 2.24 15.69", "Cl 8.95 2.82 15.65", "Cl 1.83 5.94 13.48", "Cl 6.90 6.29 13.27", "H 2.93 5.85 10.92", "H -1.27 3.77 10.78", "H 4.53 5.56 10.66"], "others": ["O -1.08 8.26 16.86", "H -0.96 7.36 16.45", "H -0.95 5.27 15.84", "H -1.49 8.94 15.58", "O -0.80 6.10 15.39", "O -1.66 9.20 14.60", "H -1.31 8.48 13.98", "Al 2.88 1.34 13.82", "Al -0.40 6.00 13.70", "Al -1.71 3.14 13.56", "H 4.66 7.62 13.51", "H 1.84 8.94 13.45", "H 1.95 3.55 13.41", "H -3.57 8.58 13.26", "H 9.83 0.78 13.22", "H 5.18 1.05 13.17", "H 7.11 2.00 13.07", "O -0.97 4.54 12.93", "O -0.82 7.48 12.87", "O 4.34 8.24 12.85", "O 2.07 2.77 12.84", "O 1.86 0.14 12.83", "O 7.39 2.92 12.83", "O 6.92 0.30 12.83", "O 4.43 1.57 12.81", "O -0.93 1.67 12.80", "Al -0.90 7.77 11.17", "Al 4.49 7.86 11.16", "H 0.50 5.07 11.11", "Al 7.18 0.05 11.10", "Al 1.80 3.06 11.09", "Al 7.09 6.19 11.08", "Al 7.13 3.14 11.04", "Al -3.57 9.30 11.02", "Al 4.51 1.51 11.01", "Al -0.86 1.52 11.01", "H -1.44 5.52 10.92", "H 1.30 7.01 10.85", "H 4.10 3.76 10.78", "N 6.25 7.78 10.48", "N 3.77 6.24 10.47", "N -1.78 9.29 10.47", "N 0.86 7.85 10.45", "N -1.87 6.32 10.45", "N 0.91 1.52 10.45", "N 6.35 4.66 10.45", "N 8.94 0.01 10.45", "N 6.28 1.57 10.44", "N 1.04 4.55 10.43", "N 8.93 2.99 10.40", "N 3.56 2.98 10.40", "Al 0.90 4.67 8.62", "Al 6.28 4.66 8.62", "Al 6.26 7.76 8.58", "Al -1.78 9.29 8.57", "Al -1.80 6.20 8.57", "Al 0.90 1.56 8.56", "Al 0.90 7.76 8.56", "Al 3.58 9.31 8.56", "Al 6.28 1.56 8.55", "Al 3.58 6.20 8.55", "Al -1.79 3.11 8.53", "Al 3.58 3.10 8.53", "N 1.80 6.22 7.96", "N -3.58 9.31 7.96", "N -0.90 4.67 7.96", "N 4.48 7.76 7.96", "N 4.48 4.65 7.95", "N -0.89 7.75 7.95", "N 1.79 9.31 7.95", "N 4.48 1.54 7.95", "N 7.16 6.21 7.95", "N -0.89 1.54 7.95", "N 1.79 3.11 7.95", "N 7.17 3.10 7.94"]}, "run_times": ["r²SCAN+rVV10 relaxation of the starting surface in our DFT code, with other functionals' single points (132 atoms): 369 s on 16 vCPUs (AMD EPYC).", "r²SCAN+rVV10 relaxations of a gas in our DFT code, with other functionals' single points, 3 runs (2 to 4 atoms): 56 to 291 s each on 8 vCPUs (AMD EPYC).", "r²SCAN+rVV10 relaxations with the treatment undone, in our DFT code (132 atoms): 114 s on 16 vCPUs (Intel Xeon 6975P-C).", "HSE06 single points in our DFT code, from r²SCAN+rVV10's states, 2 runs (132 to 140 atoms): 39 to 58 s each on one H100.", "basin hopping on the learned potentials PET-MAD-XS and PET-MAD-S (1.6), 4 runs (140 atoms): 2,130 to 3,128 s each on 16 vCPUs (AMD EPYC, Intel Xeon).", "random changes to structures, with no calculation, 2 runs: 9 to 15 s each on 4 vCPUs (AMD EPYC, Intel Xeon).", "relaxations with a learned potential, and not DFT, 4 runs (140 atoms): 2 to 47 s each on one shared H100.", "r²SCAN+rVV10 relaxations of a coverage's candidates in our DFT code, with other functionals' single points, 3 runs (140 atoms): 640 to 5,393 s each on 16 vCPUs (AMD EPYC, Intel Xeon, Intel Xeon Platinum 8488C).", "r²SCAN+rVV10 relaxations of the surfaces that products leave behind, in our DFT code, with other functionals' single points (136 atoms): 1,212 s on 16 vCPUs (AMD EPYC)."]}